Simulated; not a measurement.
{"formula": "RbNaOsF6", "space_group": "P312", "property": "relaxed structure and formation energy", "method": {"name": "r²SCAN", "program": "our DFT code", "known_error": "On oxides and halides in our tests, it missed measured formation enthalpies by 0.07 eV per atom and volumes by 1% on average. Its competing phases and elements may have used any of our builds. Put on one zero, their energies agreed within 0.13 meV per atom in nine of ten, but about one magnetic run in fifty ended in another state."}, "notes": ["A learned potential took the relaxation's first steps, and DFT finished it. No distortion of lower symmetry was looked for, except any that an order of spins or orbitals brings, so the crystal may be unstable against one.", "The values with spin–orbit coupling rest on a further run, with no atom moved and the spins started along c. All the others leave it out. In our tests on six compounds, our DFT code and VASP differed by 0.01 eV per atom on average in the coupling's effect on the formation energy.", "The hull is built from a list of measured and predicted phases of these elements, in the same method. Most of those were relaxed by a learned potential and then loosely by DFT, which in a few left the potential's cell as it was.", "In our tests the cohesive energies of 22 transition metals missed by 0.4 eV per atom on average, and a compound carries its elements' errors in proportion.", "The formation energy is relative to bcc Rb, bcc Na, hcp Os and F₂ molecules.", "Our list of phases has no other structure of this formula, so none was compared.", "The magnetic orders were compared without spin–orbit coupling, which is strong on Os, and can change which is lowest.", "r²SCAN can choose the wrong magnetic order, or give one to a crystal that really has none."], "caution": "Some of these results are doubtful; see the notes after them.", "values": {"formation_energy_eV_per_atom": -2.459, "energy_above_hull_meV_per_atom": 50, "cohesive_energy_eV_per_atom": 4.15, "band_gap_eV": 0.74, "gap_is_direct": false, "least_direct_gap_eV": 0.76, "density_g_per_cm3": 4.11, "volume_Å3_per_atom": 18.53, "magnetic_order": "ferromagnetic", "kind_of_order_is_decided_in_this_method": false, "net_moment_μB_per_formula_unit": 2.0, "formation_energy_with_spin_orbit_eV_per_atom": -2.469, "band_gap_with_spin_orbit_eV": 0.69, "dimensions_of_bonding": 3, "is_polar": false, "nearest_neighbours_Å": {"Os–F": 1.95, "Na–F": 2.3, "Rb–F": 2.81}, "neighbours": {"Rb": "6 F at 2.81 Å [RbF₆ octahedron, angles 82 to 104°]", "Na": "6 F at 2.30 Å [NaF₆ octahedron, angles 70 to 100°]", "Os": "6 F at 1.95 Å [OsF₆ octahedron, angles 85 to 93°]", "F": "1 Os at 1.95 Å, 1 Na at 2.30 Å and 1 Rb at 2.81 Å"}, "shortest_distances_of_other_pairs_Å": {"Na–Os": 3.32}, "lowest_mixture_of_other_formulas": [{"formula": "RbOsF6", "space_group": "R-3", "share_of_atoms": 0.593, "formation_energy_eV_per_atom": -2.415, "structure_is_by_analogy": true}, {"formula": "NaF", "space_group": "Fm-3m", "share_of_atoms": 0.222, "formation_energy_eV_per_atom": -2.951, "structure_is_from": "the Materials Project"}, {"formula": "Rb2OsF6", "space_group": "P-3m1", "share_of_atoms": 0.167, "formation_energy_eV_per_atom": -2.527, "structure_is_by_analogy": true}, {"formula": "Os", "share_of_atoms": 0.018}], "energy_above_that_mixture_meV_per_atom": 50}, "structure": {"cell": {"a": 5.748, "c": 5.827}, "sites": [["Rb", "1a", 0, 0, 0], ["Na", "1d", "1/3", "2/3", 0.5], ["Os", "1f", "2/3", "1/3", 0.5], ["F", "6l", 0.3893, 0.0439, 0.6849]], "relaxed_in": "r²SCAN", "before_relaxation": {"source": "a calculated one from the Alexandria database", "space_group": "P312", "cell": {"a": 5.827, "c": 5.89}, "sites": [["Rb", "1a", 0, 0, 0], ["Na", "1d", "1/3", "2/3", 0.5], ["Os", "1f", "2/3", "1/3", 0.5], ["F", "6l", 0.3923, 0.0476, 0.69]]}}, "notes_on_the_results": {"notes": ["The lowest orders that were compared lie within 1 meV per magnetic atom of each other, so in this method the crystal would order only below about 10 K, if at all, unless other pairs of spins couple more strongly.", "Through its 6 F, Na shares edges with 3 Os. Through its 6 F, Os shares edges with 3 Na. That count leaves out Rb.", "The magnetic order is undecided, since the lowest states are too close to rank with confidence.", "A distortion to a lower symmetry strains the crystal by up to 1.4% and shifts atoms by up to 0.06 Å, which is averaged out in the structure that is given. Before that averaging, Os has 6 F (2 at 1.92 and 4 at 1.97 Å).", "The band gap is indirect, from L to a point near k = (0.27, 0.27, 0.29). Both edges of the gap belong to the minority spin. The least direct gap within one spin lies at a point near k = (0.4, 0.2, 0.46). Here k is in the reciprocal axes of the conventional cell.", "Without a U, the gap in r²SCAN of a compound with moments on an open d shell can be several times too narrow.", "By the formula's charges, its Os has four 5d electrons, and in an octahedron spin–orbit coupling usually leaves such an ion with no moment (J = 0). So the real crystal may well have no moments on Os, and no order of them. In our tests K₂OsBr₆ and Ba₂YIrO₆ kept their moments even with the coupling, though both are really non-magnetic (Warzanowski et al., doi:10.1103/PhysRevB.108.125120, 2023; and Hammerath et al., arXiv:1707.06027, 2017)."]}, "run_times": {"relaxation_and_ground_state": ["The learned potential PET-MAD, first guess at the structure, which DFT may not use (9 atoms): 12 s on 4 vCPUs (AMD EPYC).", "Our DFT code, r²SCAN single point, 8 runs (spin-polarised): from 22 s (9 atoms, 4×4×4 k-mesh) to 46 s (9 atoms, 192 k-points, light settings) on 4 vCPUs (Intel Xeon), summing to 4.5 min.", "Our DFT code, r²SCAN single point (9 atoms, 9×9×9 k-mesh, spin-polarised): 28 s on 16 vCPUs (Intel Xeon).", "Our DFT code, r²SCAN relaxation (9 atoms, 7×7×7 k-mesh, spin-polarised, 5 steps): 86 s on 16 vCPUs (Intel Xeon).", "Our DFT code, r²SCAN single point, 9 runs (light settings): from 17 s (9 atoms, 5×5×5 k-mesh) to 52 s (18 atoms, 40 k-points, spin-polarised) on 4 vCPUs (Intel Xeon), summing to 5.1 min.", "Our DFT code, r²SCAN single point, 8 runs (spin-polarised): from 16 s (18 atoms, 96 k-points, light settings) to 47 s (36 atoms, 48 k-points, light settings) on 16 vCPUs, summing to 4.2 min.", "Our DFT code, r²SCAN relaxation, 2 runs (spin-polarised): 33 s (18 atoms, 72 k-points, 6 steps) and 78 s (9 atoms, 5×5×5 k-mesh, 17 steps) on 16 vCPUs (Intel Xeon).", "Our DFT code, r²SCAN single point with band energies, 2 runs (9 atoms, 240 k-points, spin-polarised): 26 s (bands at 43 k-points) and 38 s (bands at 213 k-points) on 16 vCPUs (Intel Xeon).", "Our DFT code, r²SCAN single point with band energies (9 atoms, 72 k-points, bands at 15 k-points, spin-polarised): 37 s on 4 vCPUs (Intel Xeon).", "Our DFT code, r²SCAN+SOC single point with band energies (9 atoms, 72 k-points, bands at 15 k-points): 20 s on 16 vCPUs (Intel Xeon).", "Together these used 3.2 vCPU-hours."]}}